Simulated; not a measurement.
{"formula": "In2Te3", "space_group": "Imm2", "property": "Seebeck coefficient against doping and temperature", "of": {"carriers": "holes"}, "method": {"name": "Boltzmann equation at a constant relaxation time, on r²SCAN's bands with spin–orbit coupling and without rVV10", "program": "The DFT code and BoltzTraP2 26.3.1", "known_error": "In our tests on 18 doped crystals with gaps under 1 eV in r²SCAN, it missed 76 measured coefficients by 24 μV/K in the median, and nine in ten by under 100."}, "notes": ["BoltzTraP2 interpolated the bands from 337 k-points that symmetry leaves distinct, and misses further points near the edges by about 1 meV.", "The undoped values hang on the gap, and the coefficient above all on the assumption that electrons and holes have the same relaxation time. At 300 and 600 K they hold only for a perfect crystal, since a real one's defects can outnumber so few carriers. At 300 K the coefficient can be tens of μV/K off, since the sums count no state over 18 kT from the Fermi level.", "Each mass is that of one parabolic band with as many holes and the same conductivity or Seebeck coefficient. Those are of the holes alone, and count the undoped crystal's own among them.", "While one sign of carrier conducts, the coefficient depends on how the relaxation time changes with energy, and not on its length. The second set of values has scattering in proportion to the density of states, which in doped crystals missed measurements by more, nearly always falling short, and sometimes had the wrong sign.", "The highest power factor is sought among the dopings of 10¹⁷ to 10²¹ per cm³ that give the coefficient the carriers' own sign, and leave the Fermi level within 0.5 eV of the gap.", "Doping only moves the Fermi level in the static crystal's bands, which is crude at 10²¹ per cm³. Phonon drag and polarons are left out, and whether the crystal can be so doped or so heated isn't calculated.", "The remaining notes are on the crystal's structure and ground state.", "Without spin–orbit coupling, a narrow gap in r²SCAN+rVV10 of a compound of Sb, Te, Hg or Tl can be too wide as well as too narrow."], "caution": "Some of these results are doubtful; see the notes after them.", "structure": {"cell": {"a": 4.377, "b": 13.178, "c": 6.247}, "sites": [["In", "4d", 0, 0.16, 0], ["Te", "2a", 0, 0, 0.2784], ["Te", "4d", 0, 0.3502, 0.2085]], "relaxed_in": "r²SCAN+rVV10", "starting_structure": "a calculated one from the Materials Project"}, "values": {"net_doping_per_cm3": [1e+18, 1e+19, 1e+20, 1e+21], "seebeck_coefficient_microvolt_per_K": {"300 K": [516, 322, 142, 23], "600 K": [553, 399, 205, 47], "900 K": [-98, 371, 244, 71]}, "seebeck_coefficient_with_scattering_by_density_of_states_microvolt_per_K": {"300 K": [408, 224, 106, 4], "600 K": [20, 336, 168, 15], "900 K": [-311, -18, 198, 33]}, "seebeck_coefficient_by_axis_microvolt_per_K": {"a": {"300 K": [518, 323, 142, 22], "600 K": [574, 398, 204, 48], "900 K": [82, 402, 244, 72]}, "b": {"300 K": [412, 226, 141, 49], "600 K": [-244, 397, 255, 99], "900 K": [-520, -325, 302, 167]}, "c": {"300 K": [516, 322, 144, 22], "600 K": [527, 400, 208, 41], "900 K": [-230, 329, 243, 61]}}, "conductivity_over_relaxation_time_1e18_per_ohm_m_s": {"300 K": [0.054, 0.53, 4.8, 31], "600 K": [0.046, 0.44, 4.2, 29], "900 K": [0.21, 0.42, 3.8, 27]}, "conductivity_over_relaxation_time_by_axis_1e18_per_ohm_m_s": {"a": {"300 K": [0.13, 1.3, 11, 71], "600 K": [0.11, 1.1, 10, 68], "900 K": [0.35, 0.97, 8.9, 64]}, "b": {"300 K": [0.0013, 0.011, 0.05, 0.99], "600 K": [0.0019, 0.0072, 0.065, 1.0], "900 K": [0.093, 0.027, 0.08, 1.1]}, "c": {"300 K": [0.033, 0.32, 2.8, 19], "600 K": [0.029, 0.27, 2.6, 18], "900 K": [0.18, 0.27, 2.3, 16]}}, "undoped_seebeck_coefficient_microvolt_per_K": {"300 K": -550, "600 K": -295, "900 K": -228}, "undoped_seebeck_coefficient_with_scattering_by_density_of_states_microvolt_per_K": {"300 K": -917, "600 K": -452, "900 K": -303}, "undoped_seebeck_coefficient_by_axis_microvolt_per_K": {"a": {"300 K": -235, "600 K": -106, "900 K": -68}, "b": {"300 K": -981, "600 K": -570, "900 K": -504}, "c": {"300 K": -705, "600 K": -402, "900 K": -328}}, "undoped_conductivity_over_relaxation_time_1e18_per_ohm_m_s": {"300 K": 3.1e-05, "600 K": 0.02, "900 K": 0.23}, "undoped_conductivity_over_relaxation_time_by_axis_1e18_per_ohm_m_s": {"a": {"300 K": 4.3e-05, "600 K": 0.028, "900 K": 0.35}, "b": {"300 K": 2.1e-05, "600 K": 0.012, "900 K": 0.13}, "c": {"300 K": 2.8e-05, "600 K": 0.018, "900 K": 0.21}}, "undoped_carriers_of_each_sign_per_cm3": {"300 K": 110000000000000.0, "600 K": 9.4e+16, "900 K": 1.5e+18}, "fermi_level_below_the_valence_band_top_eV": {"300 K": [-0.08, -0.02, 0.06, 0.29], "600 K": [-0.23, -0.11, 0.02, 0.28], "900 K": [-0.34, -0.22, -0.03, 0.27]}, "conductivity_mass_in_electron_masses": {"300 K": [0.52, 0.53, 0.59, 0.92], "600 K": [0.63, 0.63, 0.67, 0.97], "900 K": [0.72, 0.73, 0.75, 1.0]}, "seebeck_mass_in_electron_masses": {"300 K": [1.2, 1.2, 1.2, 0.75], "600 K": [1.1, 1.1, 1.1, 0.79], "900 K": [1.0, 1.0, 1.0, 0.82]}, "highest_power_factor_over_relaxation_time_1e10_W_per_m_K2_s": {"300 K": 9.8, "600 K": 18, "900 K": 25}, "doping_at_that_power_factor_per_cm3": {"300 K": 8e+19, "600 K": 2e+20, "900 K": 2e+20}, "seebeck_coefficient_at_that_power_factor_microvolt_per_K": {"300 K": 162, "600 K": 171, "900 K": 175}, "gap_of_these_bands_eV": 0.55}, "ground_state": {"method": "r²SCAN+rVV10", "program": "dft", "energy_above_hull_meV_per_atom": 9, "magnetic_order": "none"}, "notes_on_the_results": {"notes": ["The undoped crystal's own electrons and holes change the coefficient by 10 μV/K or more up to 10¹⁸ per cm³ at 600 K and up to 10¹⁹ at 900 K, and the second set's often at heavier doping and lower temperature too. Those values, of which some even have their sign reversed, hang on the gap, and on giving electrons and holes the same relaxation time. r²SCAN usually makes a gap too narrow. HSE06 gives these bands a gap of 0.86 eV.", "The bands have a gap of 0.55 eV, against a gap of 0.58 eV without spin–orbit coupling.", "Within 0.3 eV of their top, the valence bands have maxima at Γ (one valley).", "The values without an axis are for grains of all orientations side by side. It can conduct under 5% as well along b as it does at best, so the coefficient there is of little use, and a few carriers of the other sign can set it.", "The remaining notes are on the crystal's structure and ground state.", "The crystal lies 9 meV per atom above another structure of this formula, one from our own calculations in space group Cc."]}, "run_times": {"this_property": ["r²SCAN single point, 2 runs (5 atoms): 4 s (48 k-points) and 10 s (192 k-points) on 4 vCPUs (AMD EPYC).", "r²SCAN single point with band energies, 2 runs (5 atoms, 135 k-points): 8 s (bands at 15 k-points) and 11 s (bands at 110 k-points) on 4 vCPUs (AMD EPYC).", "r²SCAN+SOC single point with band energies, 4 runs (5 atoms, 120 k-points): from 13 s (bands at 55 k-points) to 27 s (bands at 160 k-points) on 16 vCPUs (AMD EPYC), summing to 74 s.", "BoltzTraP2, band interpolation and Boltzmann transport (5 atoms, 10 bands, 337 irreducible k-points): 12 s on 4 vCPUs (Intel Xeon).", "BoltzTraP2, band interpolation and search for valleys (5 atoms, 10 bands, 337 irreducible k-points): 8 s on 4 vCPUs (Intel Xeon).", "Together these used 23 vCPU-minutes."]}}